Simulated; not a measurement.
{"formula": "Cu2MoS4", "space_group": "I-42m", "property": "lattice thermal conductivity", "of": {"temperature_K": 300}, "method": {"name": "the phonons' Boltzmann equation with three-phonon, four-phonon and isotope scattering, and wave-like tunnelling between branches, on forces from r²SCAN+rVV10", "program": "The DFT code, phono3py 4.13 and FourPhonon 1.3, with our own scripts for the force constants", "known_error": "In our test of r²SCAN+rVV10 near 300 K on 14 crystals of layers or chains, and none of molecules, it was typically a factor of 1.4 from the measured value, and mostly too high."}, "notes": ["The crystal is taken as perfectly ordered, and any mixing of its elements on one kind of site, as in a solid solution, would usually lower the conductivity, and greatly if their masses differ widely.", "The conductivity is a mean over directions, for the perfect lattice as it is at 0 K, whether or not that survives to this temperature.", "The force constants were fitted to the forces in 148 randomly displaced supercells, with Born charges found by perturbation theory with r²SCAN.", "Across weak bonds the value is the least sure: in three layered crystals, other random supercells moved it by 11 to 24%, and the ratio of the best direction to the worst by up to 37%.", "The strongest bonds set the cubic forces' share, which says little of a loosely held atom.", "The carriers' medians are weighted by the heat that each mode carries, and that of the free path needn't be the product of the other two. These medians follow whichever modes still carry the heat, so more scattering can raise them.", "The carriers' speed along a direction is only its part that way, and the figures that name no direction are of the mean.", "Branches are counted from the lowest at each wavevector.", "The phonons' mesh has 1,694 wavevectors, and a listed mode's share of the heat is that of all its equivalent wavevectors together. The modes nearest Γ also stand for the longer waves that the mesh misses, so their shares, and those of the lowest frequencies, depend on the mesh.", "Tunnelling between branches is in the conductivity, and is left out of the shares of the heat and of the medians.", "The grains' walls are taken to scatter every phonon. The values by axis within one grain include tunnelling.", "Wavevectors q are in the reciprocal axes of the conventional cell.", "The remaining notes are on the crystal's structure and ground state.", "r²SCAN+rVV10 puts Cu's and Ag's filled d levels too high, so such a compound's gap is typically 0.6 to 1.1 eV too narrow, and can close."], "values": {"conductivity_W_per_m_K": 7.0, "conductivity_by_axis_W_per_m_K": {"a": 9.6, "b": 9.6, "c": 1.8}, "isotopically_pure_conductivity_W_per_m_K": 7.1, "conductivity_in_100_nm_grains_W_per_m_K": 4.7, "conductivity_by_axis_within_one_100_nm_grain_W_per_m_K": {"a": 6.6, "b": 6.6, "c": 0.88}, "frequency_below_which_heat_is_carried_in_100_nm_grains_cm-1": {"50%": 66, "90%": 134}, "percent_of_heat_by_the_lowest_three_branches_in_100_nm_grains": 62, "lattice_thermal_diffusivity_mm2_per_s": 4.0, "isochoric_heat_capacity_MJ_per_m3_K": 1.76, "heat_carriers": {"median_free_path_nm": 39, "median_speed_km_per_s": 2.4, "median_lifetime_ps": 15, "percent_of_heat_capacity_that_carries_half_the_heat": 2.7}, "heat_carriers_along_the_best_direction": {"median_speed_km_per_s": 2.1, "median_lifetime_ps": 14, "percent_of_heat_capacity_that_carries_half_the_heat": 1.6}, "heat_carriers_along_the_worst_direction": {"median_speed_km_per_s": 1.4, "median_lifetime_ps": 43, "percent_of_heat_capacity_that_carries_half_the_heat": 0.18}, "frequency_below_which_heat_is_carried_cm-1": {"50%": 55, "90%": 128}, "percent_of_heat_by_frequency_cm-1": {"0 to 20": 8, "20 to 40": 24, "40 to 60": 22, "60 to 80": 16, "80 to 100": 8, "100 to 120": 10, "120 to 140": 6, "140 to 160": 2, "over 160": 4}, "percent_of_heat_by_branch": {"1": 16, "2": 26, "3": 30, "4": 7, "5": 8, "6": 7, "7 to 21": 7}, "modes_that_carry_the_most_heat": [{"branch": 3, "at": "q = (1/11, 0, 1/7)", "equivalent_wavevectors": 8, "frequency_cm-1": 33, "speed_km_per_s": 5.1, "lifetime_ps": 38, "percent_of_heat": 3.1}, {"branch": 2, "at": "q = (1/11, 0, 0)", "equivalent_wavevectors": 4, "frequency_cm-1": 14, "speed_km_per_s": 2.4, "lifetime_ps": 190, "percent_of_heat": 2.1}, {"branch": 3, "at": "q = (1/11, 1/11, 1/7)", "equivalent_wavevectors": 8, "frequency_cm-1": 40, "speed_km_per_s": 4.4, "lifetime_ps": 37, "percent_of_heat": 2.1}, {"branch": 3, "at": "q = (1/11, 0, 0)", "equivalent_wavevectors": 4, "frequency_cm-1": 31, "speed_km_per_s": 5.4, "lifetime_ps": 35, "percent_of_heat": 1.9}, {"branch": 3, "at": "q = (0, 0, 1/7)", "equivalent_wavevectors": 2, "frequency_cm-1": 13, "speed_km_per_s": 2.7, "lifetime_ps": 280, "percent_of_heat": 1.5}, {"branch": 3, "at": "q = (1/11, 0, 2/7)", "equivalent_wavevectors": 8, "frequency_cm-1": 37, "speed_km_per_s": 4.4, "lifetime_ps": 30, "percent_of_heat": 1.4}, {"branch": 3, "at": "q = (1/11, 1/11, 2/7)", "equivalent_wavevectors": 8, "frequency_cm-1": 43, "speed_km_per_s": 4.0, "lifetime_ps": 36, "percent_of_heat": 1.4}, {"branch": 2, "at": "q = (2/11, 1/11, 1/7)", "equivalent_wavevectors": 16, "frequency_cm-1": 39, "speed_km_per_s": 3.5, "lifetime_ps": 24, "percent_of_heat": 1.4}], "heat_capacity_weighted_anharmonic_linewidth_percent_of_frequency": 1.4, "cubic_forces_at_classical_thermal_displacements_percent_of_harmonic": 17, "four_phonon_percent_of_heat_carrying_phonons_scattering": 10, "tunnelling_percent_of_conductivity": 2}, "structure": {"cell": {"a": 5.367, "c": 10.085}, "sites": [["Cu", "4c", 0, 0.5, 0], ["Mo", "2a", 0, 0, 0], ["S", "8i", 0.24, 0.24, 0.1277]], "relaxed_in": "r²SCAN+rVV10", "starting_structure": "a calculated one, made by putting other elements into a structure from the Materials Project or the Crystallography Open Database and relaxing it with the learned potential PET-OMat"}, "ground_state": {"method": "r²SCAN+rVV10", "program": "dft", "energy_above_hull_meV_per_atom": 69, "magnetic_order": "none"}, "notes_on_the_results": {"notes": ["The conductivity would be 12% higher without four-phonon scattering, and 3% lower in the relaxation-time approximation.", "Our own correction for the longest sound waves, which phono3py's mesh samples poorly, gives 7% of the conductivity.", "By the fitted force constants, the lowest optical mode at Γ is 101 cm⁻¹, moving the atoms mostly along c, with 84% of its kinetic energy on Cu and 16% on S; and the lowest mode of the waves that double the cell, at the zone-boundary point q = (0, 0, 1), is 38 cm⁻¹, moving the atoms mostly perpendicular to c, with 39% of its kinetic energy on Cu, 35% on S and 27% on Mo. Under 40 cm⁻¹ the fit can be off by tens of cm⁻¹, and can hide a weak instability. A mode can be low because its atoms are heavy, so these shares needn't show which atom is held most loosely.", "A separate calculation of its harmonic spectrum, by frozen waves, found no imaginary mode at its own wavevectors."]}, "run_times": {"this_property": ["Drawing of randomly displaced supercells: 2 s on 4 vCPUs (AMD EPYC).", "r²SCAN+rVV10 single point, 108 runs: from 5 s (21 atoms, 32 k-points) to 21 s (35 atoms, 12 k-points) on 16 vCPUs, summing to 16 min.", "r²SCAN+rVV10 single point, 44 runs: from 8 s (21 atoms, 12 k-points) to 28 s (28 atoms, 9 k-points) on 4 vCPUs, summing to 11 min.", "r²SCAN DFPT permittivity and Born charges with their ground state (7 atoms, 5×5×5 k-mesh, further k-points of its own for the field's response): 20 s on 4 vCPUs (AMD EPYC).", "phono3py and FourPhonon, phonon Boltzmann transport with three-phonon scattering and randomly sampled four-phonon processes, after a fit of force constants to given forces (7 atoms, 1,694 three-phonon q-points): 3.7 min on 16 vCPUs (Intel Xeon).", "Together these used 6.1 vCPU-hours."]}}